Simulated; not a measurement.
{"formula": "Li2CeNdO2Te2", "space_group": "P4mm", "property": "band gap", "method": {"name": "HSE06, without phonons or spin–orbit coupling", "program": "our DFT code", "known_error": "We have no test on such magnets, and in our tests on 44 magnetic insulators of 3d metals HSE06 missed the measured gap by 0.7 eV on average."}, "notes": ["Whether the gap is direct is judged in the zone of the magnetic cell, which is 4 times as large as the crystal's primitive cell and folds its bands.", "Real 4f levels can lie within the gap, and absorb light below it.", "Spin–orbit coupling, which is left out, splits a partly filled f shell, and may change this gap markedly.", "The remaining notes are on the crystal's structure and ground state.", "Nd is calculated as trivalent, with its 4f electrons held in the core, so their moment and levels are left out. Its PAW file is pslibrary's, regenerated with an added f projector that was set by agreement with VASP.", "r²SCAN leaves the 4f electron of trivalent Ce at the Fermi level, which can make an insulator a metal. A partly filled 4f shell has several states in r²SCAN, and a calculation can end in one that is up to 0.1 eV per atom above the lowest.", "The ground state's values with spin–orbit coupling are our DFT code's without it, plus the changes that VASP finds in r²SCAN, since our DFT code can't add it with our PAW files that hold 4f electrons in the core.", "r²SCAN can choose the wrong magnetic order, or give one to a crystal that really has none."], "caution": "The crystal's structure or ground state is in some doubt; see the notes after the results.", "values": {"band_gap_eV": 2.65, "gap_type": "indirect", "least_direct_gap_eV": 2.68, "band_gap_with_spin_orbit_eV": null}, "structure": {"cell": {"a": 4.18, "c": 9.635}, "sites": [["Li", "2c", 0.5, 0, 0], ["Ce", "1a", 0, 0, 0.3831], ["Nd", "1b", 0.5, 0.5, 0.6171], ["O", "2c", 0.5, 0, 0.5002], ["Te", "1a", 0, 0, 0.8144], ["Te", "1b", 0.5, 0.5, 0.1825]], "relaxed_in": "r²SCAN", "starting_structure": "a calculated one from the Open Quantum Materials Database"}, "ground_state": {"method": "r²SCAN", "program": "our DFT code", "energy_above_hull_meV_per_atom": 12, "band_gap_eV": 0.87, "band_gap_with_spin_orbit_eV": 0.73, "magnetic_order_without_the_4f_moments_of_Nd": "antiferromagnetic", "kind_of_order_is_decided_in_this_method": false}, "notes_on_the_results": {"notes": ["HSE06 with spin–orbit coupling isn't set up here for magnets. The change that the coupling makes in VASP's r²SCAN would leave a gap of 2.51 eV, but what it does to this partly filled shell there needn't hold in HSE06.", "The remaining notes are on the crystal's structure and ground state.", "The magnetic order is undecided, since the states that were compared may fill their orbitals differently.", "The ground state's band edges weren't searched for again with spin–orbit coupling, so its gap with that may be too wide."]}, "run_times": {"this_property": ["Our DFT code, HSE06 single point with band energies (32 atoms, 3×3×3 k-mesh, bands at 8 k-points, spin-polarised): 94 min on 32 vCPUs (Intel Xeon)."]}}